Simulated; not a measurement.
{"formula": "K2NaCrO4", "space_group": "I-4", "property": "altermagnetism and spin splitting", "method": {"name": "r²SCAN+U (U = 1 eV on Cr)", "program": "dft", "known_error": "Its classing of a given order agreed with a second analysis for all 137 antiferromagnets in our tests, so it is as sure as the calculated order and structure."}, "notes": ["These values belong to the calculated collinear order, which may well not be the real one, and another order would have others.", "In the calculated order, spins are opposed in half of the Cr–Cr pairs at 5.57 Å and in all at 6.05 Å. The real crystal's pattern can be another.", "The remaining notes are on the crystal's structure and ground state.", "r²SCAN+U can choose the wrong magnetic order, or give one to a crystal that really has none."], "caution": "The crystal's structure or ground state is in some doubt; see the notes after the results.", "values": {"is_altermagnet": false, "largest_spin_moment_within_a_sphere_μB": 0.77}, "structure": {"cell": {"a": 6.045, "c": 7.152}, "sites": [["K", "2a", 0, 0, 0], ["K", "2c", 0, 0.5, 0.25], ["Na", "2b", 0, 0, 0.5], ["Cr", "2d", 0, 0.5, 0.75], ["O", "8g", 0.1431, 0.3097, 0.6222]], "relaxed_in": "r²SCAN+U (U = 1 eV on Cr)", "starting_structure": "a calculated one from the Alexandria database"}, "ground_state": {"method": "r²SCAN+U", "program": "dft", "energy_above_hull_meV_per_atom": 25, "magnetic_order": "antiferromagnetic", "kind_of_order_is_decided_in_this_method": false}, "notes_on_the_results": {"notes": ["It isn't an altermagnet, since a translation takes one spin's atoms to the other's, which makes the two spins' bands the same at every k-point. None of the orders that were searched is one.", "The remaining notes are on the crystal's structure and ground state.", "The magnetic order is undecided, since the lowest states are too close to rank with confidence.", "The gap depends on the order: in r²SCAN+U and on the same k-points, another state, with a net moment of 1.0 μB per formula unit, has a gap that is 0.16 eV narrower.", "In our tests on oxides of tetravalent or pentavalent Cr, so narrow a gap in r²SCAN with a U was typically a quarter of HSE06's. So it may be several times too narrow, though the only one that we could set against measurement was too wide."]}}